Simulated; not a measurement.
{"formula": "NaGa3O2F6", "space_group": "P-3m1", "property": "effective masses", "method": {"name": "r²SCAN without spin–orbit coupling or phonons, as the bare bands' conductivity masses, averaged over each edge's carriers at 300 K", "program": "The DFT code and BoltzTraP2 26.3.1", "known_error": "We have no test on bands as narrow as its holes', whose masses depend strongly on the functional, and whose real carriers often hop as small polarons, while in our tests the electrons' masses of 12 semiconductors were 8% off HSE06's."}, "notes": ["A carrier's mass is the harmonic mean over directions.", "The distance to the next band is the least at one k-point, among the states within 0.1 eV of the edge.", "Values are capped at 50 mₑ. A heavier mass is only rough, and the interpolation's noise can make it far too light.", "The remaining notes are on the crystal's structure and ground state.", "The gap of a halide in r²SCAN is typically 25 to 35% too narrow, by our tests."], "values": {"electron_mass_mₑ": 0.51, "electron_masses_by_direction_mₑ": {"in the ab plane": 0.45, "along c": 0.7}, "electron_density_of_states_mass_mₑ": 0.52, "effective_density_of_conduction_states_at_300_K_per_cm3": 9.4e+18, "conduction_bottom_at": "Γ", "distance_to_the_next_conduction_band_eV": 3.76, "hole_mass_mₑ": 14, "hole_masses_by_direction_mₑ": {"in the ab plane": 10, "along c": "over 50"}, "hole_density_of_states_mass_mₑ": 18, "effective_density_of_valence_states_at_300_K_per_cm3": 1.9e+21, "valence_top_at": "Γ", "distance_to_the_next_valence_band_eV": 0.15}, "structure": {"cell": {"a": 5.802, "c": 5.154}, "sites": [["Na", "1a", 0, 0, 0], ["Ga", "3f", 0.5, 0, 0.5], ["O", "2d", "1/3", "2/3", 0.3307], ["F", "6i", 0.1715, 0.8285, 0.7108]], "relaxed_in": "r²SCAN", "starting_structure": "a calculated one, made by putting other elements into a structure from the Materials Project or the Crystallography Open Database and relaxing it with the learned potential PET-OMat"}, "ground_state": {"method": "r²SCAN", "program": "dft", "energy_above_hull_meV_per_atom": 39, "magnetic_order": "none"}, "notes_on_the_results": {"notes": ["Holes, whose edge lies at Γ: 10.3 mₑ in the ab plane and 69 along c, with a harmonic mean of 14.3. Their density-of-states mass, with all bands and valleys, is 18.0 mₑ. At the edge's own wavevector, the next band lies 0.47 eV lower. Among the states within 0.1 eV of the edge, that vertical distance falls to about 0.15 eV."]}, "run_times": {"this_property": ["r²SCAN single point with band energies, 4 runs (12 atoms, 80 k-points): from 6 s (bands at 1 k-point) to 15 s (bands at 75 k-points) on 4 vCPUs (Intel Xeon), summing to 45 s.", "r²SCAN single point with band energies, 2 runs (12 atoms, 80 k-points, bands at 320 k-points): 9 to 14 s each on 16 vCPUs (Intel Xeon).", "BoltzTraP2, band interpolation and Boltzmann transport (12 atoms, 5 bands, 150 irreducible k-points): 7 s on 4 vCPUs (AMD EPYC).", "Together these used 9.6 vCPU-minutes."]}}